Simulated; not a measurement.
{"formula": "BaAg6Se4", "space_group": "P-6m2", "property": "electric field gradients and quadrupole couplings", "method": {"name": "r²SCAN", "program": "dft", "known_error": "In our tests on 74 crystals, 83 quadrupole couplings of various elements lay typically 10% from the measured ones, and within 25% four times in five, though small ones can be far off."}, "notes": ["The gradients are for atoms at rest. Vzz is the tensor's principal value of largest size. A coupling is the size of eQVzz/h, for the isotope's tabulated quadrupole moment Q (Stone, IAEA, INDC(NDS)-0833, 2021). A site's number counts its element's sites in the structure's order.", "The remaining notes are on the crystal's structure and ground state.", "r²SCAN puts Cu's and Ag's filled d levels too high, so such a compound's gap is typically 0.6 to 1.1 eV too narrow, and can close."], "caution": "Some of these results are doubtful; see the notes after them.", "structure": {"cell": {"a": 8.148, "c": 4.26}, "sites": [["Ag", "3j", 0.5459, 0.4541, 0], ["Ag", "3k", 0.2064, 0.7936, 0.5], ["Ba", "1a", 0, 0, 0], ["Se", "1c", "1/3", "2/3", 0], ["Se", "3k", 0.8221, 0.1779, 0.5]], "relaxed_in": "r²SCAN", "starting_structure": "a calculated one from the Alexandria database"}, "values": {"sites": {"Ag1": {"Vzz_1e21_V_per_m2": 4.14, "asymmetry": 0.22}, "Ag2": {"Vzz_1e21_V_per_m2": 4.02, "asymmetry": 0.15}, "Ba": {"Vzz_1e21_V_per_m2": -6.26, "asymmetry": 0.0, "Vzz_axis": "along c", "isotope": "137Ba", "quadrupole_coupling_size_MHz": 35.7, "highest_NQR_line_MHz": 17.9}, "Se1": {"Vzz_1e21_V_per_m2": 7.42, "asymmetry": 0.0}, "Se2": {"Vzz_1e21_V_per_m2": -15.3, "asymmetry": 0.84}}}, "ground_state": {"method": "r²SCAN", "program": "dft", "energy_above_hull_meV_per_atom": 70, "magnetic_order": "none"}, "notes_on_the_results": {"notes": ["At Ag1, Ag2, Se1 and Se2, a coarser mesh of k-points may change the gradient by up to a quarter, or by 0.04 × 10²¹ V/m² where it is small.", "Where the asymmetry is near 1, Vzz's sign and axis say little.", "The remaining notes are on the crystal's structure and ground state.", "Another structure of this formula, one from Alexandria in space group I4/mmm, lies 28 meV per atom below the crystal."]}, "run_times": {"this_property": ["r²SCAN single point with electric field gradients (11 atoms, 960 k-points): 32 s on 16 vCPUs (Intel Xeon).", "r²SCAN single point with electric field gradients (11 atoms, 432 k-points): 56 s on 4 vCPUs (Intel Xeon).", "Together these used 12 vCPU-minutes."]}}